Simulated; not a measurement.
{"formula": "Sr5Pd2Ge", "space_group": "I4/mcm", "property": "Bader charges", "method": {"name": "r²SCAN, with Bader's analysis of the density", "program": "our DFT code", "known_error": "In our tests on over 100 crystals, our DFT code's and VASP's mean charges of an element differed by 0.01 e in the median, and by about 0.3 e at most, in perchlorates, where our DFT code's match a calculation with all the electrons."}, "notes": ["A Bader charge is not an oxidation state: in a salt it's usually smaller, and in an alloy it also counts how the atoms share the space.", "Our own script averages the atoms' charges, and gives any maximum of the density on a bond between two like atoms of a non-metal or metalloid to those atoms."], "caution": "Some of these results are doubtful; see the notes after them.", "values": {"mean_charges_e": null}, "structure": {"cell": {"a": 8.19, "c": 15.124}, "sites": [["Sr", "4c", 0, 0, 0], ["Sr", "16l", 0.1732, 0.6732, 0.1414], ["Pd", "8h", 0.3817, 0.8817, 0], ["Ge", "4a", 0, 0, 0.25]], "relaxed_in": "r²SCAN", "starting_structure": "a calculated one from the Alexandria database"}, "ground_state": {"method": "r²SCAN", "program": "our DFT code", "energy_above_hull_meV_per_atom": 33, "magnetic_order": "ferromagnetic", "kind_of_order_is_decided_in_this_method": false}, "notes_on_the_results": {"notes": ["A run for this analysis departs from the ground state's: a moment differs by 0.37 μB. So one of the two isn't converged, or they are in different states. For that reason its figures, which follow, don't count as the crystal's values.", "Bader charges, in e, as each element's mean: Sr +1.20, Pd −1.74 and Ge −2.44.", "The density has maxima away from the nuclei, whose 0.10 electrons per formula unit belong to no atom.", "The atoms' regions have mean volumes, in Å³, of: Sr 23.7, Pd 38.4 and Ge 55.6.", "The remaining notes are on the crystal's structure and ground state.", "The magnetic order is undecided, since no order with opposed spins was tried. DFT often gives a metal weak moments that the real one lacks, so this one's may not be real."]}, "run_times": {"this_property": ["Our DFT code, r²SCAN single point with Bader charges, 2 runs (16 atoms, 200 k-points, spin-polarised): 58 s to 1.9 min each on 16 vCPUs (Intel Xeon)."]}}